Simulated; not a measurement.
{"formula": "Pb2OsO6", "space_group": "P2_1/c", "property": "band gap", "method": {"name": "HSE06, without phonons or spin–orbit coupling, but for the values that name the coupling", "program": "dft", "known_error": "In our tests on 13 compounds of Ru, Rh or Os without moments, to which it gave under 2.3 eV, HSE06's gap was always wider than the measured one, by 0.35 eV on average."}, "notes": ["The change that spin–orbit coupling makes to the gap is from HSE06 made self-consistent with it."], "caution": "Some of these results are doubtful; see the notes after them.", "structure": {"cell": {"a": 5.744, "b": 5.855, "c": 9.589, "beta": 119.63}, "sites": [["Pb", "4e", 0.3119, 0.0723, 0.7749], ["Os", "2a", 0, 0, 0], ["O", "4e", 0.0303, 0.0946, 0.1937], ["O", "4e", 0.224, 0.7449, 0.6015], ["O", "4e", 0.3078, 0.1737, 0.0459]], "relaxed_in": "r²SCAN", "starting_structure": "a calculated one from the Alexandria database"}, "values": {"band_gap_eV": 0.17, "gap_type": "direct", "valence_top_at": "Γ", "conduction_bottom_at": "Γ", "least_direct_gap_eV": 0.17, "band_gap_with_spin_orbit_eV": 0.0}, "ground_state": {"method": "r²SCAN", "program": "dft", "energy_above_hull_meV_per_atom": 9, "band_gap_eV": 0.0, "band_gap_with_spin_orbit_eV": 0.0, "magnetic_order": "none"}, "notes_on_the_results": {"notes": ["With the coupling, any gap is under 0.05 eV.", "The remaining notes are on the crystal's structure and ground state.", "The ground state's bands, in r²SCAN, touch or overlap only slightly, and that functional can close a real gap."]}, "run_times": {"this_property": ["HSE06 single point with band energies, 10 runs (18 atoms): from 26 s (18 k-points, bands at 5 k-points) to 54 s (60 k-points, bands at 5 k-points) on 16 vCPUs (Intel Xeon), summing to 6.3 min.", "HSE06 single point, 3 runs (18 atoms): from 17 s (18 k-points) to 42 s (60 k-points) on 16 vCPUs (Intel Xeon), summing to 87 s.", "HSE06+SOC single point with band energies (18 atoms, 36 k-points, bands at 2 k-points): 3.4 min on 32 vCPUs (Intel Xeon).", "Together these used 3.9 vCPU-hours."]}}